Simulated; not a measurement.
{"material": "Pt(001) on TiO₂-ended SrTiO₃(001) (cubic perovskite structure)", "family": "metal films on oxides and halides", "design": {"metal": "Pt(001)", "substrate": "SrTiO3(001):TiO2"}, "interface": "Pt(001) on TiO₂-ended SrTiO₃(001) (cubic perovskite structure)", "metal_structure": "fcc", "model": "A clean film on a clean face, at 0 K. It is strained to a common cell with at least six of its atoms to a layer, and never to a smaller one or a multiple of that, even where the two lattices match, so it usually meets the face at many different sites. The work of adhesion is the work to part them, or twice the metal's surface energy if that is less. The contact angle follows from it by the Young–Dupré equation.", "method": "r²SCAN+rVV10 with PAW at 450 eV, in the DFT code. The learned potential PET-MAD searched for the face's reconstruction and the film's placing, and DFT relaxed the lowest that it found, with the ceramic's lower half held and the film's outer layers rigid. There is no dipole correction. Each material's crystal and surface energy, and an insulator's band edges, were calculated once beforehand, and aren't among this design's timed runs.", "check_against_measurements": {"summary": "The work of adhesion was compared with published wetting, mostly read at second hand (Harding 1970, Ogino 1973, Li 1992, Gladkikh 2015, and others). Nearly all is of liquid drops, whose works were divided by 0.78, the median ratio of the liquids' measured tensions to the calculated surface energies. On 46 pairs, changes were 0.73 J/m² off, against 0.84 for predicting none, but changes of substrate alone were no better than predicting none, and Fe, Co and Ni on silica came out about 1 J/m² too low. So the least change is supported only for a change of metal. A single contact angle, fitted to all pairs, does better, at 0.60. Pairs that reacted in the laboratory were left out, though some are allowed here, such as Ti on MgO. The angle was not scored, and the height and the barrier are unchecked. Three pairs that were found later, on Y₂O₃ and BaTiO₃, were missed by 0.4 to 0.6 J/m², and leave those figures nearly as they are. Only 16 of the listed crystals were compared, so the rest are unchecked, as are films of Sb, Bi and compounds.", "properties": {"work of adhesion": {"bar": "missed, with an error in a change of 0.73 J/m² where at most 0.45 was allowed, and 73% of signs right where 80% were needed", "least_change_taken_as_resolved": "0.8 J/m²"}}, "failed": {"a work of adhesion's change between two substrates": "an error in a change of 0.68 J/m², against a bar of 0.45 and 0.60 for predicting no change"}}, "warnings": ["A barrier below about 1 eV may be no barrier at all, since r²SCAN's Fermi level stops near its own conduction edge, which lies up to 0.8 eV below HSE06's.", "There is no Hubbard U, and no spin unless the metal is a magnet, so electrons that pass to the oxide's cations are poorly described."], "work_of_adhesion_J_per_m2": 1.53, "work_to_part_J_per_m2": 1.53, "work_to_part_before_sides_relax_J_per_m2": 2.14, "work_to_part_by_PET_MAD_J_per_m2": 0.9, "contact_angle_degrees": 113, "metal_surface_energy_J_per_m2": 2.5, "ceramic_surface_energy_mean_of_both_faces_J_per_m2": 1.43, "first_layer_above_highest_ceramic_atom_angstrom": 2.1, "first_layer_to_nearest_ceramic_atom": {"Pt–Sr": {"least_angstrom": 4.23, "mean_angstrom": 4.55}, "Pt–O": {"least_angstrom": 2.08, "mean_angstrom": 2.56}, "Pt–Ti": {"least_angstrom": 2.6, "mean_angstrom": 2.83}}, "area_angstrom2": 75.9, "film_principal_strains": [-0.0073, -0.0073], "angle_as_laid_between_film_shortest_in_plane_bond_and_face_shortest_repeat_degrees": 8.1, "k_mesh": [3, 3, 1], "electron_barrier_with_HSE06_edges_eV": 0.91, "ceramic_HSE06_gap_on_its_mesh_eV": 3.36, "barrier_range_over_the_middle_atoms_eV": 0.28, "barrier_definition": "The bulk's HSE06 conduction edge, lined up on the electrostatic potential at the slab's middle atoms, less the slab's r²SCAN+rVV10 Fermi level. The range is the span of those atoms' line-ups. That span is between single sites of a thin, relaxed slab, and isn't the mean's error. In 101 test designs the innermost atoms alone moved the mean by at most about 0.25 eV.", "bulk_HSE06_and_r2SCAN_edges_seconds_on_16_CPUs": 19, "structure_relaxed_by_PET_MAD": {"cell_angstrom": [[3.897, 7.794, 0.0], [-7.794, 3.897, 0.0], [0.0, 0.0, 29.115]], "elements": ["Sr", "Sr", "Sr", "Sr", "Sr", "O", "O", "O", "O", "O", "Ti", "Ti", "Ti", "Ti", "Ti", "O", "O", "O", "O", "O", "O", "O", "O", "O", "O", "Sr", "Sr", "Sr", "Sr", "Sr", "O", "O", "O", "O", "O", "Ti", "Ti", "Ti", "Ti", "Ti", "O", "O", "O", "O", "O", "O", "O", "O", "O", "O", "Sr", "Sr", "Sr", "Sr", "Sr", "O", "O", "O", "O", "O", "Ti", "Ti", "Ti", "Ti", "Ti", "O", "O", "O", "O", "O", "O", "O", "O", "O", "O", "Pt", "Pt", "Pt", "Pt", "Pt", "Pt", "Pt", "Pt", "Pt", "Pt", "Pt", "Pt", "Pt", "Pt", "Pt", "Pt", "Pt", "Pt", "Pt", "Pt", "Pt", "Pt", "Pt", "Pt", "Pt", "Pt", "Pt", "Pt", "Pt", "Pt", "Pt", "Pt", "Pt", "Pt", "Pt", "Pt", "Pt", "Pt", "Pt", "Pt"], "positions_angstrom": [[-3.896, 3.898, 5.688], [-3.896, 7.795, 5.688], [-7.793, 3.898, 5.688], [0.001, 3.898, 5.688], [0.001, 7.795, 5.688], [-1.949, 5.846, 5.5], [-1.949, 9.743, 5.5], [-5.846, 5.846, 5.5], [1.948, 5.846, 5.5], [-1.949, 1.948, 5.5], [-1.947, 5.846, 7.4], [-1.947, 9.743, 7.4], [-5.844, 5.846, 7.4], [1.95, 5.846, 7.4], [-1.947, 1.949, 7.4], [-3.897, 5.846, 7.446], [-3.897, 9.743, 7.446], [0.0, 1.949, 7.446], [0.0, 5.846, 7.446], [-3.897, 1.949, 7.446], [-1.947, 3.897, 7.447], [-1.947, 7.794, 7.447], [-5.844, 3.897, 7.447], [-5.844, 7.794, 7.447], [1.95, 7.794, 7.447], [-3.897, 3.897, 9.417], [-3.897, 7.794, 9.417], [0.0, 0.0, 9.417], [0.0, 3.897, 9.417], [0.0, 7.794, 9.417], [-1.949, 5.846, 9.417], [-1.949, 9.743, 9.417], [-5.846, 5.846, 9.417], [1.948, 5.846, 9.417], [-1.949, 1.948, 9.417], [-1.981, 5.844, 11.348], [-1.978, 9.762, 11.334], [-5.853, 5.841, 11.35], [1.95, 5.857, 11.35], [-1.966, 1.951, 11.329], [-3.886, 5.863, 11.296], [-3.887, 9.717, 11.293], [0.02, 1.944, 11.4], [0.012, 5.85, 11.432], [-3.908, 1.95, 11.383], [-1.941, 3.889, 11.312], [-1.926, 7.788, 11.454], [-5.836, 3.892, 11.304], [1.944, 3.899, 11.444], [1.958, 7.806, 11.318], [-3.913, 3.883, 13.299], [-3.906, 7.791, 13.338], [-3.903, 11.72, 13.342], [-0.071, 3.903, 13.292], [0.033, 7.809, 13.292], [-2.089, 5.659, 13.348], [-2.079, 9.902, 13.362], [-5.684, 5.679, 13.332], [2.129, 6.015, 13.331], [-1.978, 1.964, 13.306], [-1.928, 5.961, 15.237], [-1.921, 9.722, 15.244], [-5.994, 5.888, 15.217], [1.853, 5.74, 15.205], [-2.008, 1.972, 15.22], [-3.881, 5.901, 15.437], [-3.866, 9.551, 15.465], [0.009, 1.972, 14.949], [0.028, 5.858, 14.983], [-3.9, 2.017, 15.081], [-1.842, 3.877, 15.484], [-1.868, 7.782, 14.956], [-6.014, 3.89, 15.504], [1.908, 3.896, 14.944], [1.994, 7.819, 15.413], [2.866, 13.83, 17.782], [2.499, 11.146, 17.476], [2.124, 8.304, 17.444], [5.552, 13.419, 17.824], [0.15, 14.2, 17.446], [-0.228, 11.477, 17.807], [-0.675, 8.752, 17.724], [5.23, 10.727, 17.724], [-2.913, 11.914, 17.47], [0.45, 16.928, 17.457], [4.418, 15.009, 19.697], [3.988, 12.195, 19.697], [3.603, 9.474, 19.489], [3.28, 6.818, 19.633], [1.607, 15.399, 19.576], [1.282, 12.656, 19.684], [0.953, 9.897, 19.63], [-1.024, 15.751, 19.661], [-1.459, 13.034, 19.674], [-1.85, 10.293, 19.659], [2.845, 13.803, 21.652], [2.455, 11.075, 21.652], [2.066, 8.347, 21.652], [5.573, 13.413, 21.652], [0.117, 14.192, 21.652], [-0.273, 11.464, 21.652], [-0.662, 8.736, 21.652], [5.183, 10.685, 21.652], [-3.001, 11.854, 21.652], [0.507, 16.92, 21.652], [4.404, 14.972, 23.615], [4.014, 12.244, 23.615], [3.624, 9.516, 23.615], [3.235, 6.788, 23.615], [1.676, 15.362, 23.615], [1.286, 12.634, 23.615], [0.896, 9.906, 23.615], [-1.052, 15.751, 23.615], [-1.442, 13.023, 23.615], [-1.832, 10.295, 23.615]]}, "structure_relaxed_by_DFT": {"cell_angstrom": [[3.897, 7.794, 0.0], [-7.794, 3.897, 0.0], [0.0, 0.0, 29.115]], "elements": ["Sr", "Sr", "Sr", "Sr", "Sr", "O", "O", "O", "O", "O", "Ti", "Ti", "Ti", "Ti", "Ti", "O", "O", "O", "O", "O", "O", "O", "O", "O", "O", "Sr", "Sr", "Sr", "Sr", "Sr", "O", "O", "O", "O", "O", "Ti", "Ti", "Ti", "Ti", "Ti", "O", "O", "O", "O", "O", "O", "O", "O", "O", "O", "Sr", "Sr", "Sr", "Sr", "Sr", "O", "O", "O", "O", "O", "Ti", "Ti", "Ti", "Ti", "Ti", "O", "O", "O", "O", "O", "O", "O", "O", "O", "O", "Pt", "Pt", "Pt", "Pt", "Pt", "Pt", "Pt", "Pt", "Pt", "Pt", "Pt", "Pt", "Pt", "Pt", "Pt", "Pt", "Pt", "Pt", "Pt", "Pt", "Pt", "Pt", "Pt", "Pt", "Pt", "Pt", "Pt", "Pt", "Pt", "Pt", "Pt", "Pt", "Pt", "Pt", "Pt", "Pt", "Pt", "Pt", "Pt", "Pt"], "positions_angstrom": [[-3.896, 3.898, 5.688], [-3.896, 7.795, 5.688], [-7.793, 3.898, 5.688], [0.001, 3.898, 5.688], [0.001, 7.795, 5.688], [-1.949, 5.846, 5.5], [-1.949, 9.743, 5.5], [-5.846, 5.846, 5.5], [1.948, 5.846, 5.5], [-1.949, 1.948, 5.5], [-1.947, 5.846, 7.4], [-1.947, 9.743, 7.4], [-5.844, 5.846, 7.4], [1.95, 5.846, 7.4], [-1.947, 1.949, 7.4], [-3.897, 5.846, 7.446], [-3.897, 9.743, 7.446], [0.0, 1.949, 7.446], [0.0, 5.846, 7.446], [-3.897, 1.949, 7.446], [-1.947, 3.897, 7.447], [-1.947, 7.794, 7.447], [-5.844, 3.897, 7.447], [-5.844, 7.794, 7.447], [1.95, 7.794, 7.447], [-3.897, 3.897, 9.417], [-3.897, 7.794, 9.417], [0.0, 0.0, 9.417], [0.0, 3.897, 9.417], [0.0, 7.794, 9.417], [-1.949, 5.846, 9.417], [-1.949, 9.743, 9.417], [-5.846, 5.846, 9.417], [1.948, 5.846, 9.417], [-1.949, 1.948, 9.417], [-1.968, 5.846, 11.346], [-1.962, 9.762, 11.333], [-5.836, 5.84, 11.344], [1.964, 5.856, 11.346], [-1.951, 1.952, 11.324], [-3.89, 5.865, 11.282], [-3.888, 9.716, 11.286], [0.016, 1.944, 11.397], [0.009, 5.85, 11.427], [-3.91, 1.95, 11.368], [-1.941, 3.887, 11.303], [-1.928, 7.79, 11.45], [-5.84, 3.893, 11.296], [1.94, 3.897, 11.441], [1.956, 7.803, 11.308], [-3.901, 3.88, 13.316], [-3.896, 7.793, 13.34], [-3.884, 11.713, 13.334], [-0.066, 3.901, 13.283], [0.054, 7.82, 13.286], [-2.098, 5.657, 13.318], [-2.056, 9.909, 13.342], [-5.675, 5.671, 13.319], [2.144, 6.016, 13.311], [-1.989, 1.955, 13.287], [-1.896, 5.957, 15.201], [-1.894, 9.72, 15.224], [-5.969, 5.894, 15.197], [1.872, 5.751, 15.184], [-1.959, 1.965, 15.196], [-3.886, 5.905, 15.391], [-3.87, 9.556, 15.412], [0.007, 1.961, 14.932], [0.027, 5.863, 14.926], [-3.893, 2.008, 15.084], [-1.849, 3.883, 15.416], [-1.872, 7.784, 14.926], [-6.005, 3.891, 15.475], [1.9, 3.894, 14.917], [1.996, 7.808, 15.375], [2.846, 13.834, 17.722], [2.476, 11.154, 17.434], [2.04, 8.309, 17.427], [5.521, 13.398, 17.77], [0.129, 14.169, 17.41], [-0.262, 11.456, 17.743], [-0.73, 8.764, 17.645], [5.217, 10.703, 17.683], [-2.962, 11.906, 17.456], [0.422, 16.918, 17.412], [4.407, 15.013, 19.62], [3.964, 12.185, 19.618], [3.604, 9.472, 19.464], [3.265, 6.822, 19.543], [1.619, 15.381, 19.536], [1.268, 12.641, 19.598], [0.95, 9.891, 19.543], [-1.005, 15.749, 19.575], [-1.452, 13.035, 19.6], [-1.871, 10.289, 19.587], [2.845, 13.802, 21.536], [2.455, 11.074, 21.536], [2.065, 8.346, 21.536], [5.573, 13.412, 21.536], [0.117, 14.191, 21.536], [-0.273, 11.464, 21.536], [-0.663, 8.736, 21.536], [5.183, 10.684, 21.536], [-3.001, 11.853, 21.536], [0.506, 16.919, 21.536], [4.404, 14.971, 23.499], [4.014, 12.243, 23.499], [3.624, 9.515, 23.499], [3.234, 6.787, 23.499], [1.676, 15.361, 23.499], [1.286, 12.633, 23.499], [0.896, 9.905, 23.499], [-1.052, 15.75, 23.499], [-1.442, 13.022, 23.499], [-1.832, 10.294, 23.499]]}, "notes_on_the_results": {"warnings": ["The ceramic's highest atom, from which the height is taken, is one O that stands 0.23 Å higher than the top of the bare face. It needn't have risen alone."]}, "run_times": ["search of a film's placings with PET-MAD (115 atoms): 191 s on 16 vCPUs (AMD EPYC).", "r²SCAN+rVV10 relaxation of a slab, 5 runs (40 to 115 atoms): 69 to 479 s each on 16 vCPUs (AMD EPYC, Intel Xeon).", "r²SCAN+rVV10 levels of a slab (115 atoms): 86 s on 16 vCPUs (AMD EPYC)."]}